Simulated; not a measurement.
{"formula": "SrCrIrO6", "space_group": "P312", "property": "electric field gradients and quadrupole couplings", "method": {"name": "r²SCAN", "program": "dft", "known_error": "These runs use the DFT code's usual PAW data, as the ground state did."}, "notes": ["The gradients are for atoms at rest. Vzz is the tensor's principal value of largest size. A coupling is the size of eQVzz/h, for the isotope's tabulated quadrupole moment Q (Stone, IAEA, INDC(NDS)-0833, 2021).", "Spin–orbit coupling is left out, which can move the gradients at and beside Ir. In our tests it moved some heavy elements' by next to nothing, and Bi's in Bi₂Se₃ by over half.", "The gradient at Ir depends on how its open d shell is filled, which spin–orbit coupling, left out here, can change. In our tests on four salts of Fe with nearly degenerate d orbitals, the splittings were mostly 1.6 to 3 times too large.", "The remaining notes are on the crystal's structure and ground state.", "The magnetic orders were compared without spin–orbit coupling, which is strong on Ir, and can change which is lowest.", "r²SCAN can choose the wrong magnetic order, or give one to a crystal that really has none."], "caution": "The crystal's structure or ground state is in some doubt; see the notes after the results.", "structure": {"cell": {"a": 5.106, "c": 5.336}, "sites": [["Sr", "1a", 0, 0, 0], ["Cr", "1d", "1/3", "2/3", 0.5], ["Ir", "1f", "2/3", "1/3", 0.5], ["O", "6l", 0.3767, -0.005, 0.6964]], "relaxed_in": "r²SCAN", "starting_structure": "a calculated one from the Alexandria database"}, "values": {"sites": {"Sr": {"Vzz_1e21_V_per_m2": -4.26, "asymmetry": 0.2, "isotope": "87Sr", "quadrupole_coupling_size_MHz": 31.4, "highest_NQR_line_MHz": 5.22}, "Cr": {"Vzz_1e21_V_per_m2": -3.8, "asymmetry": 0.42, "isotope": "53Cr", "quadrupole_coupling_size_MHz": 13.8, "highest_NQR_line_MHz": 7.09}, "Ir": {"Vzz_1e21_V_per_m2": 12.0, "asymmetry": 0.66, "Vzz_axis": "at 73° to its shortest bond (to O)", "isotope": "191Ir", "quadrupole_coupling_size_MHz": 237, "highest_NQR_line_MHz": 127}, "O": {"Vzz_1e21_V_per_m2": 5.96, "asymmetry": 0.55, "isotope": "17O", "quadrupole_coupling_size_MHz": 3.69, "highest_NQR_line_MHz": 1.05}}}, "ground_state": {"method": "r²SCAN", "program": "dft", "energy_above_hull_meV_per_atom": 193, "magnetic_order": "antiferromagnetic"}, "notes_on_the_results": {"notes": ["By Löwdin's projections in the DFT code, Ir's d orbitals hold 6.62 electrons, and dxy + dx²−y² − (dxz + dyz)/2 − dz² is −0.03, with z along the axis of Vzz. These counts move charge from anions to cations, so they compare only between sites with like neighbours, and to about 0.03 electron. A positive imbalance makes Vzz more positive, but uneven p orbitals, which aren't counted, often outweigh it.", "The gradient at Ir is less sure than the known error says.", "The gradients are those of the magnetic state, whose order, uneven filling of the orbitals or slight distortion can give a site a gradient or an asymmetry that the structure's symmetry forbids. Where it makes a site's atoms differ, the largest is given. Vzz runs from +3.89 to +5.96 at O. An NQR line leaves out the hyperfine field of that order, which would split it.", "The remaining notes are on the crystal's structure and ground state.", "In its magnetic order, a distortion strains the crystal by up to 1.3% and shifts atoms by up to 0.05 Å, which is averaged out in the structure that is given.", "The ground state's band edges weren't searched for again with spin–orbit coupling, so its gap with that may be too wide.", "Without a U, the gap in r²SCAN of a compound with moments on an open d shell can be several times too narrow."]}, "run_times": {"this_property": ["r²SCAN single point with electric field gradients (36 atoms, 300 k-points, spin-polarised): 5.9 min on 16 vCPUs (Intel Xeon).", "r²SCAN single point (36 atoms, 300 k-points, spin-polarised): 3.7 min on 16 vCPUs (AMD EPYC).", "Together these used 2.6 vCPU-hours."]}}